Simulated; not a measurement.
{"formula": "RbBCl3", "space_group": "Pnnm", "property": "electric field gradients and quadrupole couplings", "method": {"name": "r²SCAN+rVV10", "program": "dft", "known_error": "In our tests on 74 crystals, 83 quadrupole couplings of various elements lay typically 10% from the measured ones, and within 25% four times in five, though small ones can be far off."}, "notes": ["The gradients are for atoms at rest. Vzz is the tensor's principal value of largest size. A coupling is the size of eQVzz/h, for the isotope's tabulated quadrupole moment Q (Stone, IAEA, INDC(NDS)-0833, 2021). A site's number counts its element's sites in the structure's order.", "The remaining notes are on the crystal's structure and ground state.", "The gap of a halide in r²SCAN+rVV10 is typically 25 to 35% too narrow, by our tests."], "values": {"sites": {"Rb": {"Vzz_1e21_V_per_m2": 1.47, "asymmetry": 0.55, "isotope": "87Rb", "quadrupole_coupling_size_MHz": 4.75, "highest_NQR_line_MHz": 2.49}, "B": {"Vzz_1e21_V_per_m2": -2.5, "asymmetry": 0.0, "isotope": "11B", "quadrupole_coupling_size_MHz": 2.46, "highest_NQR_line_MHz": 1.23}, "Cl1": {"Vzz_1e21_V_per_m2": 18.9, "asymmetry": 0.02, "Vzz_axis": "towards a neighbouring B", "isotope": "35Cl", "quadrupole_coupling_size_MHz": 37.3, "highest_NQR_line_MHz": 18.6}, "Cl2": {"Vzz_1e21_V_per_m2": 18.8, "asymmetry": 0.02, "Vzz_axis": "towards a neighbouring B", "isotope": "35Cl", "quadrupole_coupling_size_MHz": 37.1, "highest_NQR_line_MHz": 18.6}}}, "structure": {"cell": {"a": 7.26, "b": 9.838, "c": 6.771}, "sites": [["Rb", "4g", 0.0204, 0.2469, 0], ["B", "4g", 0.4027, 0.5479, 0], ["Cl", "4g", 0.4585, 0.7362, 0], ["Cl", "8h", 0.2443, 0.0118, 0.2743]], "relaxed_in": "r²SCAN+rVV10", "starting_structure": "a calculated one from the Alexandria database"}, "ground_state": {"method": "r²SCAN+rVV10", "program": "dft", "energy_above_hull_meV_per_atom": 16, "magnetic_order": "none"}, "notes_on_the_results": {"notes": ["By Löwdin's projections, Cl1's p orbital along the axis of Vzz holds 1.52 electrons, and the two across it 1.93 each on average; Cl2's p orbital along the axis of Vzz holds 1.52 electrons, and the two across it 1.93 each on average. These counts move charge from anions to cations, so they compare only between sites with like neighbours, and to about 0.03 electron. In our tests such counts followed large changes of a gradient, but not always those of about 10%."]}, "run_times": {"this_property": ["r²SCAN+rVV10 single point with electric field gradients (20 atoms, 90 k-points): 8 s on 16 vCPUs (Intel Xeon).", "r²SCAN+rVV10 single point (20 atoms, 90 k-points): 7 s on 16 vCPUs (AMD EPYC).", "Together these used 4.0 vCPU-minutes."]}}